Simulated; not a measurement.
{"formula": "Zr2Au3Ga", "space_group": "Fmmm", "property": "orbital make-up of the electronic states", "method": {"name": "r²SCAN, with Löwdin's projections of the states", "program": "our DFT code", "known_error": "In our tests on 61 crystals, our DFT code and VASP agreed within 0.05 eV on a centre and 1 point on a share nine times in ten, but another choice of orbitals often changes a share by 10 to 60% of itself, and typically moves a centre by 0.1 eV, or by 0.3 for an early metal's d and 0.7 for a metal's p."}, "notes": ["Our DFT code projects the states on free atoms' orbitals, made orthogonal by Löwdin's method, and our own script averages over energy, so counts and shares are approximate.", "A shell's centre is the mean energy of the middle 80% of its filled states, over all its element's atoms, and its marks are the means around their 10% and 90% points. Its count includes its share of the bonds, so a formally empty shell has one too.", "Energies are from the Fermi level, and states are counted down to −12 eV, or −17 for Zr 4d, Ga 4s and Ga 4p. A shell may have gaps between its marks, so its centre is a mean and needn't be a level. Weight in a distant band can pull a mark far out, and the centre too.", "Densities of states are of both spins, and are converged to about 5%, except beside narrow peaks and in dips. Those at the Fermi level are averaged over about 0.1 eV, so beside a steep edge they take in its tail.", "The rest of the states lies in shells that aren't named, such as most elements' outer s, or in no orbital, as between the atoms. Most metals' empty p shells aren't projected on, so their neighbours' counts and shares take in part of that weight.", "These states are calculated without spin–orbit coupling, which would split Au 5d."], "values": {"filled_shells": {"Zr 4d": {"electrons_per_atom": 3.1, "centre_eV": -2.38, "lower_mark_eV": -6.5, "upper_mark_eV": -0.4}, "Au 5d": {"electrons_per_atom": 9.5, "centre_eV": -5.27, "lower_mark_eV": -6.6, "upper_mark_eV": -3.6}, "Ga 4s": {"electrons_per_atom": 1.3, "centre_eV": -7.06, "lower_mark_eV": -9.2, "upper_mark_eV": -2.2}, "Ga 4p": {"electrons_per_atom": 2.6, "centre_eV": -3.38, "lower_mark_eV": -6.8, "upper_mark_eV": -0.7}}, "states_at_the_fermi_level_per_eV_per_atom": 0.48, "mean_states_per_eV_per_atom_in_ranges_from_the_fermi_level": {"−1.5 to 0 eV": 0.57, "−0.3 to 0 eV": 0.45, "0 to 0.3 eV": 0.51, "0 to 1.5 eV": 0.53}, "shares_at_the_fermi_level_percent": {"Zr 4d": 59, "Ga 4p": 13, "Au 5d": 9, "Ga 4s": 1, "the rest": 18}, "states_at_the_fermi_level_per_eV_per_atom_of_its_element": {"Zr 4d": 0.84, "Au 5d": 0.086, "Ga 4s": 0.041, "Ga 4p": 0.37}}, "structure": {"cell": {"a": 5.929, "b": 9.23, "c": 16}, "sites": [["Zr", "8f", 0.25, 0.25, 0.25], ["Zr", "8g", 0.2454, 0, 0], ["Au", "8i", 0, 0, 0.1704], ["Au", "16m", 0, 0.2413, 0.4143], ["Ga", "8i", 0, 0, 0.3329]], "relaxed_in": "r²SCAN", "starting_structure": "a calculated one from the Alexandria database"}, "ground_state": {"method": "r²SCAN", "program": "our DFT code", "energy_above_hull_meV_per_atom": 43, "magnetic_order": "none"}, "notes_on_the_results": {"notes": ["Within 1.5 eV of the Fermi level the density of states, per eV and atom and averaged over about 0.1 eV, is highest (0.85) at the upper end of that range. Within 1.5 eV of the Fermi level it is lowest (0.44) at −0.20 eV."]}, "run_times": {"this_property": ["Our DFT code, r²SCAN single point with density of states (12 atoms, 8×8×8 k-mesh, 14×14×14 k-mesh for the density of states): 60 s on 16 vCPUs (AMD EPYC)."]}}